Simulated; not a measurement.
{"formula": "HfZrZn2", "space_group": "P4/mmm", "property": "plasma frequency and Fermi velocity", "method": {"name": "r²SCAN", "program": "The DFT code and BoltzTraP2 26.3.1", "known_error": "In our tests on 28 metals, its plasma frequencies missed the measured ones by 13% in the median and were mostly too high, most of all in the magnets Fe and FeSn, at 1.7 and 2.6 times the measured."}, "notes": ["BoltzTraP2 interpolated the bands from 4410 irreducible k-points. The sums over the Fermi surface are at 300 K, without spin–orbit coupling. The plasma frequency is Drude's, unscreened. All electrons are taken to have one mean free path λ, which isn't calculated. Correlations that make electrons heavier are left out."], "values": {"plasma_frequency_eV": 2.18, "rms_fermi_velocity_1e5_m_per_s": 4.32, "resistivity_times_mean_free_path_1e-16_ohm_m2": 46.5, "lowest_plasma_frequency_eV": 2.09, "highest_plasma_frequency_eV": 2.23, "resistivity_times_mean_free_path_along_best_axis_1e-16_ohm_m2": 44.7, "resistivity_times_mean_free_path_along_worst_axis_1e-16_ohm_m2": 50.7}, "structure": {"cell": {"a": 3.299, "c": 6.613}, "sites": [["Hf", "1a", 0, 0, 0], ["Zr", "1b", 0, 0, 0.5], ["Zn", "2h", 0.5, 0.5, 0.2428]], "relaxed_in": "r²SCAN", "starting_structure": "a calculated one from the Alexandria database"}, "ground_state": {"method": "r²SCAN", "program": "dft", "energy_above_hull_meV_per_atom": 15, "magnetic_order": "none"}, "notes_on_the_results": {"notes": ["The plasma frequency is 2.23 eV in the ab plane and 2.09 along c, with a root mean square of 2.18. On their own k-mesh, these sums have 0.18 states per eV and atom at the Fermi level.", "The resistivity times λ is 44.7 × 10⁻¹⁶ Ω m² in the ab plane and 50.7 along c, with a harmonic mean of 46.5."]}, "run_times": {"this_property": ["r²SCAN single point with band energies, 7 runs (4 atoms, 576 k-points): from 8 s (bands at 108 k-points) to 21 s (bands at 320 k-points) on 4 vCPUs (AMD EPYC), summing to 99 s.", "r²SCAN single point with band energies, 3 runs (4 atoms, 576 k-points): from 10 s to 11 s (both of those: bands at 2,205 k-points) on 16 vCPUs (AMD EPYC), summing to 32 s.", "BoltzTraP2, band interpolation and Boltzmann transport, 4 runs (4 atoms, 4 bands): from 4 s (256 irreducible k-points) to 26 s (1,680 irreducible k-points) on 4 vCPUs, summing to 42 s.", "BoltzTraP2, band interpolation and Boltzmann transport (4 atoms, 4 bands, 4,410 irreducible k-points): 87 s on 32 vCPUs (Intel Xeon).", "Together these used 64 vCPU-minutes."]}}